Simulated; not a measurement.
{"property": "XPS core-level shifts at a defect", "host": "α-Al₂O₃", "formula": "Al2O3", "space_group": "R-3c", "defect": "As on a site of O", "symbol": "As_O(-1)", "charge": -1, "series": ["Core-level shifts of As in α-Al₂O₃", "Core-level shifts of the host's atoms around a guest on a site of O in α-Al₂O₃"], "method": "Every value is calculated by DFT, and not measured, in the plane-wave PAW program VASP 6.6.1. The cell has 190 sites, on a lattice from r²SCAN in our DFT code, with one mean-value k-point, a cutoff of 410 eV and the PAW files Al_GW, As_GW and O. The start is the lowest state of this charge in an earlier search of many sites, shapes and spins, in r²SCAN and HSE06. Its relaxation is in the meta-GGA r²SCAN, as a closed shell. That state's bonds, charges and core levels are used to choose at most three atoms, within 5.5 Å of the defect. On that structure, r²SCAN, the screened hybrid HSE06 and the GGA PBEsol give each one's binding energy as the difference of two total energies (ΔSCF), without and with a whole core hole. Its electron leaves the cell, the valence electrons relax, and the atoms and the other core electrons are held. The hole has no spin, and there is no spin–orbit coupling. Such an energy holds a constant of the PAW file, so only its shift is given, from a reference in the same supercell. Our own code aligns each cell with the perfect one by its far atoms' core levels, and takes out the potential of a charged defect's images, as Kumagai and Oba's point charges (Phys. Rev. B 89, 195205) in the crystal's calculated static permittivity. Bader charges are from critic2, with the smooth valence density summed in the whole density's basins, so they can differ from all-electron ones. The warm-ups start from neutral atoms' density, which in a charged cell draws a harmless warning from VASP's mixer (BRMIX).", "definitions": "A positive shift is to a higher binding energy. It's that between two peaks of one sample, with one Fermi level, in the limit of few defects. A defect that moves the Fermi level also moves all the peaks together, which isn't counted. A charged defect's own potential is counted, with no screening by free carriers or by a nearby defect of the other sign. The initial-state part is from the Kohn–Sham core level in the ground state, and the screening part is the rest, which is negative where the electrons screen the hole better than at the reference. The final state is the one that an SCF with a closed shell reached, and there are no satellites, widths or intensities. Few atoms lie beside a dilute defect, so a shift doesn't show that its peak could be seen. A small v is a vacancy.", "lab_check": "This method missed its lab check, whose mark was a mean miss of 25%. On 36 shifts of a host's atom with one or two known bonds changed, r²SCAN's mean miss was 0.63 eV, or 56% of the measured shifts' mean size (59% in HSE06 and 52% in PBEsol). Of the 34 that were measured at 0.3 eV or more, it gave 33 the right sign and 1 almost no shift, but it gave the smaller shift of Si–H in silicon the wrong sign. All are lines of O, C, Si, Ge or As, so no metal's line was checked, and none was measured at a lone defect in a bulk crystal. They are of the same bond at a surface, at an interface or in a film, where its strain, screening and charge differ. Our shift was too large in 13 of the 14 where our defect was charged (mostly O–H), and too small in 15 of the 22 where it was neutral. On 6 shifts between two forms of a guest, mostly in heavily doped or implanted samples, r²SCAN's mean miss was 2.55 eV (89%), with every sign right. Most of that miss is from two shifts in SiO₂ between forms of opposite charge, which it made about 2.5 times too large.", "known_error": "In our tests in r²SCAN, a cell about twice as large moved 35 shifts at 16 charged defects by a mean 0.02 eV (1.5% of their mean size) and at most 0.08, and 12 shifts at 6 neutral ones by a mean 0.04 eV (6%) and at most 0.15, at a deep defect in silicon. A cutoff of 600 eV with harder PAW files for the light elements moved 20 shifts by a mean 0.01 eV (0.7%). Like atoms' core levels in the perfect cells differ by up to 0.04 eV, and mostly by under 0.01, so a shift of under 0.1 eV means little. Searching 47 defects again, with three times the random moves, found a state that was over 0.1 eV lower at 5 of their 154 stable charges (3%), all in oxides.", "notes": ["This PAW file for As freezes the shallow 3d shell that holds the hole, which can put its shifts off, above all beside O or F. ", "In our tests on a few gas molecules, the frozen core of this PAW file for Al put two Al 2p shifts a mean 0.15 eV (12%) off all-electron ΔSCF's in PySCF."], "lines": [{"line": "As 3d", "atom": "As1", "which": "the defect's own As", "neighbours_in_r²SCAN": "4 Al at 2.13 to 2.21 Å", "Bader_charge_in_r²SCAN_e": -2.06, "against": "the line of As_Al(+2) in the same crystal", "shift_eV": {"r²SCAN": -9.04, "HSE06": -9.04, "PBEsol": -8.32}, "agreement_between_methods": "The three methods agree on the sign. They span 0.72 eV, or 8% of their mean size.", "parts_in_r²SCAN_eV": {"initial_state": -9.44, "screening": 0.4}, "alignment_and_images_included_in_r²SCAN_eV": -0.97, "reference_sites_in_r²SCAN": [{"neighbours": "6 O at 1.80 to 1.89 Å", "Bader_charge_e": 2.73}]}, {"line": "Al 2p", "atom": "Al3", "which": "the Al whose bonds the defect changes most, or one of several such, which is on or near a site of its own, 2.1 Å from the nearest part of the defect", "neighbours_in_r²SCAN": "5 O at 1.79 to 2.21 Å and 1 As at 2.13 Å", "Bader_charge_in_r²SCAN_e": 2.43, "against": "the line of Al in the perfect crystal", "shift_eV": {"r²SCAN": -1.52, "HSE06": -1.49, "PBEsol": -1.42}, "agreement_between_methods": "The three methods agree on the sign. They span 0.10 eV, or 7% of their mean size.", "parts_in_r²SCAN_eV": {"initial_state": -1.12, "screening": -0.4}, "alignment_and_images_included_in_r²SCAN_eV": -0.26, "reference_sites_in_r²SCAN": [{"neighbours": "6 O at 1.86 to 1.97 Å", "Bader_charge_e": 2.51}]}, {"line": "O 1s", "atom": "O6", "which": "the O whose bonds the defect changes most, or one of several such, which is on or near a site of its own, 2.8 Å from the nearest part of the defect", "neighbours_in_r²SCAN": "4 Al at 1.78 to 2.20 Å", "Bader_charge_in_r²SCAN_e": -1.68, "against": "the line of O in the perfect crystal", "shift_eV": {"r²SCAN": -1.19, "HSE06": -1.19, "PBEsol": -1.15}, "agreement_between_methods": "The three methods agree on the sign. They span 0.04 eV, or 3% of their mean size.", "parts_in_r²SCAN_eV": {"initial_state": -0.97, "screening": -0.22}, "alignment_and_images_included_in_r²SCAN_eV": -0.25, "reference_sites_in_r²SCAN": [{"neighbours": "4 Al at 1.86 to 1.97 Å", "Bader_charge_e": -1.67}]}], "structure_in_r²SCAN": {"shape": "One As lies on a 4-fold site of O, with 4 Al at 2.13 to 2.21 Å.", "largest_force_eV_per_Å": 0.01, "triplet_above_the_closed_shell_at_this_structure_and_k_point_eV": 4.52, "nearest_and_most_shifted_atoms": {"columns": "atom, x, y and z (Å from the defect's middle), Bader charge (e), and initial-state shift (eV; Al 2p, As 3d and O 1s) from its own site in the perfect crystal, or for one of the defect's own atoms from its reference", "rows": ["As1 0.000 0.000 0.000 -2.06 -9.44", "Al2 0.938 -1.676 -0.917 +2.43 -1.12", "Al3 -1.921 -0.024 0.915 +2.43 -1.12", "Al4 0.920 1.395 -1.451 +2.45 -1.02", "Al5 0.753 1.493 1.451 +2.45 -1.02", "O6 0.080 2.788 0.036 -1.68 -0.97", "O7 2.382 1.458 -0.035 -1.68 -0.97", "O8 -0.651 -1.483 -2.294 -1.68 -0.64", "O9 -0.961 -1.305 2.294 -1.68 -0.64", "O10 -0.908 1.344 2.321 -1.67 -0.89", "O11 1.621 -0.116 -2.322 -1.68 -0.88", "O12 1.785 0.061 2.249 -1.69 -0.56", "O13 -0.839 1.576 -2.250 -1.69 -0.56", "O14 -0.144 -2.898 -0.046 -1.69 -0.43", "O15 -2.443 -1.570 0.046 -1.69 -0.43", "O16 -2.617 1.456 0.040 -1.69 -0.39"]}, "references": {"As_Al(+2)": "One As lies on a 6-fold site of Al, with 6 O at 1.80 to 1.89 Å."}, "primitive_cell_Å": ["-4.7596 0.0000 0.0000", "2.3798 -4.1219 0.0000", "-2.3798 1.3740 4.3321"], "supercell_matrix": [[-2, -3, -1], [0, 2, -1], [3, 0, -1]], "nearest_image_Å": 12.7}, "run_times": ["r²SCAN relaxation in VASP, with core levels and a triplet's single point, 2 runs (190 atoms): 587 to 783 s each on 16 vCPUs (AMD EPYC).", "r²SCAN relaxation of the perfect cell in VASP, with core levels and Bader charges (190 atoms): 284 s on 16 vCPUs (AMD EPYC).", "r²SCAN single point in VASP, and its Bader charges in critic2, 3 runs (190 atoms): 178 to 226 s each on 16 vCPUs (AMD EPYC, Intel Xeon).", "r²SCAN single points without a core hole and with each, in VASP, from a semilocal warm-up, 4 runs (190 atoms): 274 to 822 s each on 16 vCPUs (AMD EPYC).", "HSE06 single point without a core hole, in VASP, from a semilocal warm-up, 3 runs (190 atoms): 743 to 979 s each on 16 vCPUs (AMD EPYC, Intel Xeon).", "HSE06 single point with a core hole, in VASP, from a semilocal warm-up, 6 runs (190 atoms): 712 to 1,222 s each on 16 vCPUs (AMD EPYC, Intel Xeon).", "PBEsol single points without a core hole and with each, in VASP, from a semilocal warm-up, 4 runs (190 atoms): 173 to 608 s each on 16 vCPUs (AMD EPYC).", "PBEsol single point without a core hole, in VASP, from a semilocal warm-up (190 atoms): 63 s on 16 vCPUs (Intel Xeon)."]}